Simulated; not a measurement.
{"what": "the O 1s, Ga 2p and Al 2p XPS lines at a defect", "defect": "a vacancy of O", "passivant": "H", "place": "0.8 Å into the amorphous Al₂O₃ from interface 1, the Ga face, (0001), of GaN under Al₂O₃", "stack": "Al₂O₃ on GaN(0001)", "model": "The clean cell has 285 atoms and is 11.5 × 11.5 Å in the plane. It repeats 13 Å of GaN and 11 Å of amorphous Al₂O₃, with no vacuum. The cell is a periodic stack of 13 Å of GaN(0001), at its own r²SCAN lattice in the plane, and 11 Å of amorphous Al₂O₃, of about 3.2 g/cm³. The channel's two faces have 14 Ga–O, 12 N–Al, 3 N–H and 1 Ga–H bonds. The film has just enough oxygen to close every shell. The learned potentials NEP89 and PET-MAD melted the film and cooled it over about 110 ps, with restraints that kept the faces' chosen bonds, the layers and a small dipole, and hindered its crystallising. It was chosen from several such quenches for a clean gap and a weak field in the channel, in r²SCAN. r²SCAN made and undid 24 defects in it, to let it settle, and relaxed its atoms and its period. A real interface has many local structures, and this is only one model. The disorder of so small a cell leaves a built-in field of about 0.9 V/nm in the film, in HSE06, which shifts its levels with depth. The Al₂O₃ has partly ordered, following the crystal, with its O in five planes, so it is no true glass, though its band edges are taken as the glass's.", "method": "XPS binding energies by ΔSCF in VASP 6.6.1, with plane waves to 420 eV and PAW potentials, in the screened hybrid HSE06, the meta-GGA r²SCAN and the GGA PBEsol, each self-consistent. A binding energy is the total energy with one core electron taken from one atom, less the ground state's, with the atoms held. The valence electrons relax about the hole. The hole is spherical and has no spin, and the other core electrons are frozen, so there are no multiplets, spin–orbit splittings, satellites or widths. The structures were relaxed beforehand in our DFT code's HSE06. The runs have the one k-point (¼, ¼, ¼). The electron leaves the cell, and the hole's periodic images are removed by this study's own solution of Komsa and Pasquarello's model, with the layers' calculated optical permittivities. That leaves a lone hole at its nearest interface, with the thick layer on each side going on for ever, and with any layer of under 8.5 Å between them as it is. No layer has free carriers. The defect has the lowest form that a search found near its site, from starts that were built by rule or proposed by learned potentials. It's named as it was built, and its bonds show what it became. Only a few of the added and near atoms have a hole. Most near ones were picked for a bond to an added atom or for the largest change of their potential in our DFT code, so they aren't typical. Each charge has the spin that a search for lower electronic states found in our DFT code, and keeps it with the hole. Of the charges that stayed at the defect, those given are up to three that HSE06 has lowest as the Fermi level crosses the gap of GaN, with the one at its top, and the neutral one of a bare O vacancy. None under −4 was tried, and those over +4 only for some impurities and added protons. The defect's own images are removed by that model too, with static permittivities, and its cell is lined up with the clean stack at the far atoms. The PAW files are Al_GW, Ga_d, H, N and O. VASP's warning from BRMIX comes once, as a charged cell's run starts from neutral atoms' densities, and is harmless there. Where mixing didn't settle, a run went on by direct minimisation, and any error from FEXCP is that first try's.", "known_errors": "Against measurements, this study's HSE06 values (r²SCAN's at metals) were off on average by 0.32 eV (28.4%) in 55 shifts of atoms at interfaces or defects (with the right sign in 50 of the 51 of 0.3 eV or more), 0.33 eV (12.1%) in 16 shifts between layers (with the right sign in 16 of the 16 of 0.3 eV or more) and 0.42 eV (42% of a typical shift of 1 eV) in 38 lines counted from another element's or from a metal's Fermi level. Our marks are 25% with nine right signs in ten for each of the first two groups, and 0.5 eV for the third. By those, the first misses. Without GeO₂'s values, whose miss led us to change Ge's PAW file, the first group was 0.29 eV (26.6%) off, and the first misses. 49 more measured values have no calculated one. A measured peak's assignment to a bonding is itself often inferred, and some were measured on another shell, as Ga's and Ge's 3d. Of the shifts in the first two groups, O's 12 were 0.50 eV (32.1%) off; Ga's 6 were 0.39 eV (55%) off, too small. As a test of the frozen core, HSE06's shifts between gas molecules were set against all-electron ΔSCF in PySCF: O 1s was, on average over 15 shifts, 0.02 eV (1%) off; Ga 2p was, on average over 2 shifts, 0.08 eV (5%) too large; Al 2p was, on average over 2 shifts, 0.15 eV (12%) off. In r²SCAN, a cell of twice the area moved six shifts in three clean stacks by up to 0.04 eV (4% of a shift of 1 eV), and a 4 × 4 mesh of k-points by up to 0.01. A shift between two layers includes this model's interface dipole. Its error can only be judged from the band offsets, which have the functional's own error too. In our DFT code's HSE06 its barrier for holes from GaN into amorphous Al₂O₃, at its (0001) face, is 0.65 eV (60%) under the median of 5 laboratories' measurements, which span 1.4 eV. In our DFT code's HSE06 its barrier for holes from GaN into amorphous Al₂O₃, at its (000-1) face, is 0.56 eV (28%) under one laboratory's measurement. Over this study's defects the size checks average 0.02, 0.03 and 0.07 eV at charges 0, ±1 and ±2 (about 9, 3 and 6% of the initial-state changes), though far-reaching forms have none. At ±3 and ±4, where few have one, the correction for the defect's images averages 0.4 eV (25%). No higher charge has one, so those are the least sure. ", "notes": ["With the defect in charge +3, the passivant has left the vacancy's neighbours, and bonds only to O278; the vacancy has moved or spread from the site that is named; H286 lies 2.4 Å from the site of O157, on which it was put; 16 bonds beyond the defect's own atoms have formed or broken, so the changes include a rearrangement of the stack."], "conventions": "A shift is positive where the binding energy is higher, and counts from a layer's mean line in the clean stack: O 1s and Al 2p from that of the amorphous Al₂O₃ and Ga 2p from that of the GaN. A mean line is that of the layer's regular inner atoms, with their mean initial state and the mean screening of up to three of them. A shift's initial-state part is that of the core's Kohn–Sham level in the ground state, and its final-state part is the rest, which comes from how the hole is screened. Each binding energy is calculated as a difference from the same line in a gas, and put on an absolute scale by the measured O 1s at 539.9 eV in H₂O (as given in Huang, J. Chem. Theory Comput., 20, 7990, 2024) and Al 2p at 79.33 eV in Al(C₅H₇O₂)₃ (as given in Schaaf, Lawrence Berkeley Laboratory preprint LBL-4176, 1975, on an old scale that is probably about 0.2 eV low). A shift uses no measured value. The valence edge of GaN is its bulk's, at the layer's middle in the clean stack, in each functional's own bands, and a crystal's includes spin–orbit coupling. Its distance from this cell's last filled level is our DFT code's, with r²SCAN's for PBEsol. A measurement from the Fermi level is higher by that level's height over the edge. An IAO charge is an atom's charge in our DFT code's intrinsic atomic orbitals, in HSE06, without the hole. Atoms keep their numbers in the clean stack. A depth counts from the plane that divides two layers, which an interface's own atoms can lie on either side of. Interface 1 is the Ga face, (0001), of GaN under Al₂O₃. Interface 2 is the N face, (000-1), of GaN under Al₂O₃. Added atoms follow the last. A change is an atom's binding energy with the defect, less its own in the clean stack. Places in Å count from the defect's centre, with z across the layers. In the model of the images the defect is three Gaussian charges of either sign, at that centre and 4 Å above and below it, which add up to its own and are fitted to the far atoms' levels.", "mean_lines_of_the_clean_stack": [{"line": "Ga 2p", "layer": "GaN", "inner_atoms": 45, "of_which_a_hole_counts_in_the_mean": 1, "shift_eV": "the zero", "Ga 2p binding energy from the valence edge of GaN, less that of gaseous GaCl₃ from the vacuum, eV": {"HSE06": -11.11, "r²SCAN": -10.53, "PBEsol": -10.21}, "standard_deviation_of_their_initial_state_shifts_in_PBEsol_eV": 0.05, "slope_of_the_layer's_initial_state_shifts_along_z_in_PBEsol_eV_per_nm": -0.08, "part of the line that is screening by the other layers, in the continuum model, eV": 0.04}, {"line": "Al 2p", "layer": "amorphous Al₂O₃", "inner_atoms": 27, "of_which_a_hole_counts_in_the_mean": 3, "shift_eV": "the zero", "Al 2p binding energy from the valence edge of GaN, eV": {"HSE06": 72.97, "r²SCAN": 73.52, "PBEsol": 73.71}, "standard_deviation_of_their_initial_state_shifts_in_PBEsol_eV": 0.35, "slope_of_the_layer's_initial_state_shifts_along_z_in_PBEsol_eV_per_nm": 0.7, "part of the line that is screening by the other layers, in the continuum model, eV": -0.1}, {"line": "O 1s", "layer": "amorphous Al₂O₃", "inner_atoms": 40, "of_which_a_hole_counts_in_the_mean": 3, "shift_eV": "the zero", "O 1s binding energy from the valence edge of GaN, eV": {"HSE06": 529.45, "r²SCAN": 530.07, "PBEsol": 530.33}, "standard_deviation_of_their_initial_state_shifts_in_PBEsol_eV": 0.4, "slope_of_the_layer's_initial_state_shifts_along_z_in_PBEsol_eV_per_nm": 0.7, "part of the line that is screening by the other layers, in the continuum model, eV": -0.1}], "the_same_atoms_in_the_clean_stack": [{"atom": "O278", "place": "2.9 Å into the amorphous Al₂O₃ from interface 1", "bonds_angstrom": {"Al218": 1.718, "Al228": 1.8, "Al200": 1.88}, "bond_angles_degrees": [97, 126, 133], "iao_charge": -0.91, "O 1s shift, eV": {"HSE06": -0.64, "r²SCAN": -0.63, "PBEsol": -0.61}, "parts_of_PBEsol's_shift_eV": {"initial_state": -0.62, "final_state": 0.01}}, {"atom": "Ga142", "place": "1.0 Å into the GaN from interface 1", "bonds_angstrom": {"O157": 1.846, "N129": 1.922, "N128": 1.93, "N124": 1.949}, "iao_charge": 0.93, "Ga 2p shift, eV": {"HSE06": 0.06, "r²SCAN": 0.05, "PBEsol": 0.04}, "parts_of_PBEsol's_shift_eV": {"initial_state": -0.2, "final_state": 0.24}}, {"atom": "Al214", "place": "1.9 Å into the amorphous Al₂O₃ from interface 1", "bonds_angstrom": {"O177": 1.744, "O157": 1.771, "O156": 1.791, "O206": 1.813}, "iao_charge": 1.34, "Al 2p shift, eV": {"HSE06": -0.32, "r²SCAN": -0.34, "PBEsol": -0.32}, "parts_of_PBEsol's_shift_eV": {"initial_state": -0.24, "final_state": -0.08}}], "with_the_defect": [{"charge": "+3", "net_spin_moment_mu_B": 0, "Fermi levels at which our DFT code's HSE06 has it lowest of the charges that stayed at the defect, in eV over the valence edge of GaN where that layer comes nearest, in a gap of 3.21 eV": [0.0, 1.48], "place": "2.7 Å into the amorphous Al₂O₃ from interface 1", "new_bonds_angstrom": {"Ga142–O206": 1.99, "O155–Al228": 1.81, "O161–Al214": 1.82, "Al174–O177": 1.75, "O181–Al209": 2.02, "O212–Al228": 2.03, "O215–Al218": 2.25, "O217–Al276": 1.81, "O278–H286": 0.97}, "broken_bonds_angstrom": {"O161–Al211": 2.76, "Al174–O206": 3.3, "O177–Al200": 3.16, "O177–Al255": 2.77, "Al203–O233": 2.74, "Al228–O278": 2.87, "O234–Al276": 2.55, "O237–Al240": 2.58}, "atoms_with_a_hole": [{"atom": "O278", "which": "bonded to the added H", "place": "3.1 Å into the amorphous Al₂O₃ from interface 1", "bonds_angstrom": {"H286": 0.968, "Al200": 1.809, "Al218": 1.887}, "bond_angles_degrees": [108, 110, 139], "iao_charge": -0.75, "O 1s shift, eV": {"HSE06": 3.43, "r²SCAN": 3.36, "PBEsol": 3.13}, "parts_of_PBEsol's_shift_eV": {"initial_state": 2.83, "final_state": 0.3}, "change_eV": {"HSE06": 4.06, "r²SCAN": 4.0, "PBEsol": 3.74}, "parts_of_PBEsol's_change_eV": {"initial_state": 3.46, "final_state": 0.28}}, {"atom": "Ga142", "which": "3.9 Å from the defect's centre", "place": "0.9 Å into the GaN from interface 1", "bonds_angstrom": {"N124": 1.906, "N128": 1.926, "N129": 1.931, "O206": 1.986}, "iao_charge": 0.94, "Ga 2p shift, eV": {"HSE06": 1.34, "r²SCAN": 1.3, "PBEsol": 1.25}, "parts_of_PBEsol's_shift_eV": {"initial_state": 1.04, "final_state": 0.21}, "change_eV": {"HSE06": 1.28, "r²SCAN": 1.25, "PBEsol": 1.21}, "parts_of_PBEsol's_change_eV": {"initial_state": 1.25, "final_state": -0.04}}, {"atom": "Al214", "which": "3.2 Å from the defect's centre", "place": "1.6 Å into the amorphous Al₂O₃ from interface 1", "bonds_angstrom": {"O177": 1.732, "O156": 1.76, "O206": 1.8, "O161": 1.825}, "iao_charge": 1.32, "Al 2p shift, eV": {"HSE06": 0.59, "r²SCAN": 0.55, "PBEsol": 0.54}, "parts_of_PBEsol's_shift_eV": {"initial_state": 0.69, "final_state": -0.15}, "change_eV": {"HSE06": 0.91, "r²SCAN": 0.89, "PBEsol": 0.86}, "parts_of_PBEsol's_change_eV": {"initial_state": 0.93, "final_state": -0.07}}], "near_atoms_angstrom": {"H286": [0.0, 0.0, 0.0], "O278": [0.86, 0.16, 0.41], "Al200": [2.17, -0.06, -0.82], "Al218": [0.64, 0.12, 2.29], "O207": [-0.84, -0.86, 2.12], "O206": [-0.37, -1.91, -1.68], "O158": [-0.85, 1.91, -1.67], "O197": [-2.56, 0.71, 0.46], "O162": [1.84, 1.3, -1.81], "Al228": [0.69, 2.64, -1.02], "O177": [1.09, -2.66, 0.62], "Al174": [-0.38, -2.52, 1.56], "Al178": [-2.36, 0.2, 2.12], "Al214": [1.12, -2.76, -1.11], "Al230": [-2.24, 2.24, -0.48], "Al276": [-2.06, -2.39, -1.06], "O161": [2.39, -1.6, -1.7], "Ga142": [-0.13, -1.47, -3.6]}, "PBEsol's initial-state changes of the near atoms' lines, with no hole, eV": {"O278 1s": 3.46, "Al200 2p": 2.12, "Al218 2p": 2.01, "O207 1s": 1.54, "O206 1s": 1.1, "O158 1s": 1.01, "O197 1s": 1.27, "O162 1s": 1.66, "Al228 2p": 1.21, "O177 1s": 1.3, "Al174 2p": 1.08, "Al178 2p": 1.13, "Al214 2p": 0.93, "Al230 2p": 0.92, "Al276 2p": 0.73, "O161 1s": 2.29}}, {"charge": "+1", "net_spin_moment_mu_B": 0, "Fermi levels at which our DFT code's HSE06 has it lowest of the charges that stayed at the defect, in eV over the valence edge of GaN where that layer comes nearest, in a gap of 3.21 eV": [1.49, 3.21], "place": "0.7 Å into the amorphous Al₂O₃ from interface 1", "new_bonds_angstrom": {"Ga142–H286": 1.65, "O155–Al213": 2.07, "Al214–O238": 1.89}, "atoms_with_a_hole": [{"atom": "O278", "which": "3.0 Å from the defect's centre", "place": "2.9 Å into the amorphous Al₂O₃ from interface 1", "bonds_angstrom": {"Al218": 1.729, "Al228": 1.792, "Al200": 1.864}, "bond_angles_degrees": [98, 126, 130], "iao_charge": -0.91, "O 1s shift, eV": {"HSE06": -0.04, "r²SCAN": -0.05, "PBEsol": -0.06}, "parts_of_PBEsol's_shift_eV": {"initial_state": -0.04, "final_state": -0.02}, "change_eV": {"HSE06": 0.6, "r²SCAN": 0.58, "PBEsol": 0.56}, "parts_of_PBEsol's_change_eV": {"initial_state": 0.58, "final_state": -0.02}}, {"atom": "Ga142", "which": "bonded to the added H", "place": "0.9 Å into the GaN from interface 1", "bonds_angstrom": {"H286": 1.651, "N128": 1.927, "N129": 1.928, "N124": 1.945}, "iao_charge": 0.74, "Ga 2p shift, eV": {"HSE06": 0.48, "r²SCAN": 0.48, "PBEsol": 0.45}, "parts_of_PBEsol's_shift_eV": {"initial_state": 0.48, "final_state": -0.03}, "change_eV": {"HSE06": 0.42, "r²SCAN": 0.43, "PBEsol": 0.4}, "parts_of_PBEsol's_change_eV": {"initial_state": 0.69, "final_state": -0.29}}, {"atom": "Al214", "which": "2.4 Å from the defect's centre", "place": "2.2 Å into the amorphous Al₂O₃ from interface 1", "bonds_angstrom": {"O177": 1.749, "O156": 1.774, "O206": 1.804, "O238": 1.886}, "iao_charge": 1.33, "Al 2p shift, eV": {"HSE06": 0.71, "r²SCAN": 0.66, "PBEsol": 0.63}, "parts_of_PBEsol's_shift_eV": {"initial_state": 0.76, "final_state": -0.13}, "change_eV": {"HSE06": 1.02, "r²SCAN": 1.0, "PBEsol": 0.95}, "parts_of_PBEsol's_change_eV": {"initial_state": 1.0, "final_state": -0.05}}], "near_atoms_angstrom": {"H286": [0.0, 0.0, 0.0], "Ga142": [-0.23, 0.09, -1.63], "Al200": [1.72, 0.91, 1.15], "Al214": [0.39, -1.82, 1.46], "O206": [-1.23, -1.22, 1.99], "O177": [1.39, -0.62, 2.23], "N128": [1.08, -1.14, -2.33], "O161": [2.87, -0.08, 0.08], "O156": [1.19, -2.64, 0.11], "O162": [1.58, 2.43, 0.14], "N129": [0.15, 1.87, -2.26], "O278": [0.56, 1.88, 2.24], "N124": [-2.0, -0.46, -2.2], "Al276": [-2.84, -1.12, 1.18], "Ga146": [2.81, -0.61, -1.69], "Ga141": [0.68, -2.91, -1.71], "O154": [-3.46, 0.35, 0.4]}, "PBEsol's initial-state changes of the near atoms' lines, with no hole, eV": {"Ga142 2p": 0.69, "Al200 2p": 0.67, "Al214 2p": 1.0, "O206 1s": 0.53, "O177 1s": 0.72, "N128 1s": 0.34, "O161 1s": 0.49, "O156 1s": 0.43, "O162 1s": 0.46, "N129 1s": 0.31, "O278 1s": 0.58, "N124 1s": 0.25, "Al276 2p": 0.32, "Ga146 2p": 0.32, "Ga141 2p": 0.33, "O154 1s": 0.27}}], "agreement_of_the_functionals_on_the_changes": {"margin": 0.1, "all methods": {"on_each_atom's_sign": {"agree": 6, "disagree": 0}, "on_each_pair's_order": {"agree": 14, "disagree": 0, "too_close_to_tell": 1}}, "r²SCAN against HSE06": {"on_each_atom's_sign": {"agree": 6, "disagree": 0}, "on_each_pair's_order": {"agree": 15, "disagree": 0}, "mean_difference": -0.0233, "mean_absolute_difference_as_percent_of_the_mean_size": 1.9, "mean_absolute_difference_in_changes_between_atoms_as_percent_of_their_mean_size": 1.9}, "PBEsol against HSE06": {"on_each_atom's_sign": {"agree": 6, "disagree": 0}, "on_each_pair's_order": {"agree": 14, "disagree": 0, "too_close_to_tell": 1}, "mean_difference": -0.095, "mean_absolute_difference_as_percent_of_the_mean_size": 6.9, "mean_absolute_difference_in_changes_between_atoms_as_percent_of_their_mean_size": 7.9}}, "median minutes for one hole on 32 CPUs, with each functional starting from the last one's orbitals": {"PBEsol": 5.7, "r²SCAN": 5.4, "HSE06": 48.3}, "run_times": ["single points of the ground state in VASP, in PBEsol, then r²SCAN, then HSE06, 3 runs (285 atoms): 4,113 to 5,054 s each on 32 vCPUs (AMD EPYC, Intel Xeon).", "single points with a core hole in VASP, in PBEsol, then r²SCAN, then HSE06, 16 runs (285 atoms): 2,356 to 5,076 s each on 32 vCPUs (AMD EPYC, Intel Xeon)."]}